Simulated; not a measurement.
{"material": "amorphous As₃₄Ge₂₉S₃₇", "nominal_atomic_percent": {"As": 34.0, "Ge": 29.0, "S": 37.0}, "how_its_cells_were_made": "A learned potential (a NEP) cooled 6 melts of about 100 atoms (starting temperature 1200 K) at 0.7 K/ps, under 0.3 GPa, and another, PET-MAD, annealed them. VASP, in r²SCAN+rVV10 without spin, then relaxed each glass's atoms and volume at 0 K. The melts were cooled under a load, which was chosen to bring six trial glasses near their measured densities. So fast a quench leaves more disorder than a real glass has, and the composition may really crystallise or unmix.", "cell": "Number 6 of 6. One cell's values scatter about the glass's.", "atoms_in_the_cell": {"As": 34, "Ge": 29, "S": 37}, "structure": {"method": "A learned potential's quench, last relaxed in r²SCAN+rVV10 by our DFT code.", "cubic_cell_side_angstrom": 13.661, "positions_angstrom": {"As": [[3.43, 8.37, 5.69], [1.54, 5.19, 9.38], [3.96, 3.06, 7.32], [0.99, 8.21, 6.46], [6.44, 10.28, 8.99], [12.13, 11.58, 12.64], [10.57, 5.77, 12.64], [5.1, 7.15, 7.08], [1.8, 12.08, 3.9], [0.49, 5.73, 12.56], [4.3, 10.56, 6.43], [13.18, 4.25, 6.56], [3.94, 10.23, 8.89], [11.6, 11.63, 10.24], [10.29, 9.61, 10.65], [8.2, 7.21, 8.95], [6.43, 9.26, 6.74], [12.35, 4.14, 12.0], [1.2, 4.87, 1.12], [8.62, 12.3, 7.38], [9.86, 0.72, 7.92], [3.88, 4.42, 9.37], [6.49, 8.27, 10.43], [6.42, 13.48, 7.39], [0.42, 8.07, 3.95], [9.29, 9.67, 4.71], [12.39, 7.37, 13.16], [1.26, 2.98, 5.24], [9.61, 9.13, 8.37], [3.09, 4.7, 5.68], [0.23, 3.16, 8.7], [0.68, 12.6, 12.37], [4.24, 7.77, 9.31], [1.84, 1.79, 7.35]], "Ge": [[8.91, 12.11, 4.93], [1.35, 5.82, 7.0], [11.51, 7.81, 7.3], [11.84, 3.3, 0.57], [11.04, 4.7, 4.97], [3.39, 7.53, 3.15], [0.78, 13.05, 1.38], [3.5, 2.64, 11.02], [6.6, 1.08, 10.53], [11.07, 0.01, 13.34], [9.98, 5.96, 10.24], [12.17, 13.0, 5.49], [9.9, 13.41, 10.2], [10.78, 9.34, 2.81], [6.63, 0.77, 5.1], [6.21, 7.16, 0.95], [13.66, 10.5, 3.93], [8.56, 4.52, 7.54], [2.03, 2.71, 0.13], [7.16, 6.2, 4.61], [3.48, 9.16, 0.33], [8.15, 4.39, 1.44], [7.52, 9.2, 1.45], [12.41, 8.34, 10.9], [4.71, 3.28, 3.48], [1.47, 10.38, 12.18], [8.26, 2.53, 4.25], [5.74, 1.62, 13.59], [8.74, 11.45, 13.02]], "S": [[9.68, 8.91, 0.87], [9.98, 6.25, 6.41], [4.11, 9.67, 2.39], [4.53, 1.14, 4.38], [6.44, 3.94, 5.02], [10.47, 13.55, 4.16], [0.32, 0.1, 4.41], [6.99, 12.52, 3.93], [9.21, 13.17, 0.79], [3.73, 10.55, 12.27], [9.76, 3.02, 6.05], [4.32, 7.18, 13.41], [11.94, 7.49, 3.55], [12.97, 4.36, 2.19], [8.9, 5.7, 3.05], [7.1, 2.66, 11.95], [9.68, 2.87, 0.94], [12.35, 10.8, 5.78], [12.08, 0.24, 7.53], [12.09, 6.62, 9.37], [2.5, 1.01, 1.43], [1.36, 2.26, 11.64], [9.93, 3.93, 9.37], [7.35, 9.17, 3.68], [4.4, 0.58, 10.7], [6.7, 10.93, 0.37], [7.03, 1.75, 8.45], [1.25, 8.98, 0.31], [0.73, 9.26, 10.31], [10.7, 1.32, 11.56], [5.46, 6.28, 2.9], [7.29, 5.6, 13.43], [12.49, 1.14, 1.02], [4.12, 3.47, 13.08], [7.76, 12.79, 10.88], [12.25, 10.87, 2.22], [6.6, 2.75, 1.83]]}}, "density": {"method": "The volume that VASP's r²SCAN+rVV10 gave after the learned potential's quench.", "known_error": "It was about 4% under the measured density in 32 chalcogenide glasses and films.", "g_per_cm3": 3.8}, "thermal_conductivity": {"method": "Calculated by the harmonic theory of Allen and Feldman, in r²SCAN+rVV10 without spin, by our plane-wave PAW DFT code. That relaxed the cell's atoms again at its volume, to 0.003 eV/Å, and found its force constants by perturbation theory, at 300 eV and Γ. They were interpolated to 4×4×4 wavevectors, with the long-ranged forces of the Born charges. A mode's diffusivity sums its couplings to the others by the heat flux, and we gave that sum's delta function a Gaussian's standard deviation of 0.57 meV, which is four spacings of the lower half of the modes. The modes have Bose–Einstein statistics, and the structure is frozen at every temperature. Anharmonicity, the long free paths of sound waves, any electrons' heat and a film's interfaces are left out.", "known_error": "It usually reads low, and it failed its check on changes. For about 35 chalcogenide glasses and films at room temperature, it gave a median of about 0.75 of the measured value, and 0.6 to 1.15 for eight in ten. Most bulk selenides read about 0.7, as did Ge₂Sb₂Te₅, the best-measured film, while one laboratory's films and two Te-rich glasses mostly read high. It followed the changes among bulk Ge–Ga–Se glasses, but among like tellurides it did worse than assuming none. Other temperatures are unchecked, and many such glasses soften or crystallise below 600 K.", "at_300_k_w_per_m_k": 0.182, "along_x_y_and_z_at_300_k_w_per_m_k": [0.192, 0.188, 0.166], "by_temperature_w_per_m_k": {"100 K": 0.153, "150 K": 0.168, "200 K": 0.176, "250 K": 0.18, "300 K": 0.182, "400 K": 0.185, "500 K": 0.186, "600 K": 0.187}}, "dielectric_response": {"method": "Perturbation theory in r²SCAN+rVV10 by our DFT code, on one shifted k-point, with the ions' part from the harmonic modes at Γ. One soft mode can dominate that part in a cell.", "known_error": "These weren't checked against measurements, and defect levels in a quenched cell's gap can inflate them. In 99 chalcogenide cells the electronic constant was a median 6% above that of a method in VASP, and the static one 9%. In this cell, the program warned that the k-points may be too few for this response.", "electronic_dielectric_constant": 10.0, "static_dielectric_constant": 14.6, "mean_born_charges_e": {"As": -0.03, "Ge": 2.36, "S": -1.83}}, "run_times": ["r²SCAN+rVV10 relaxation, perturbation theory with a field and Allen–Feldman sums in our DFT code (100 atoms): 612 s on 16 vCPUs (AMD EPYC)."]}